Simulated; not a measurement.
{"formula": "CoS", "space_group": "P6_3/mmc", "property": "magnetic ordering temperature, exchange couplings and magnons", "method": {"name": "r²SCAN linear response, with a classical Monte Carlo", "program": "The DFT code and UppASD 6.0.2"}, "notes": ["The spins are turned slightly, with all the electrons free to relax, and the energy is mapped on E = −Σ J e·e over pairs of unit vectors, so a positive J favours parallel spins.", "The model leaves out anisotropy, which can hold a collinear order against a small gain.", "The Curie–Weiss temperature is much rougher than an ordering temperature, and can have the wrong sign where couplings compete.", "A coupling's neighbours are the number of such pairs that an atom of its first site has, on average.", "The remaining notes are on the crystal's structure and ground state.", "A real form can lie above another if it is made at high pressure or temperature. DFT can also misrank two forms, as r²SCAN puts rutile above anatase, and hcp Co above bcc.", "A non-collinear magnetic order, of which none was calculated, may be lower.", "Without a U, r²SCAN can turn an insulating sulfide or selenide with moments into a metal, as r²SCAN did GaV₄S₈ in our tests, though most such metals had no gap in HSE06 either.", "r²SCAN can give a metal moments that are too large, or that the real one lacks, and can choose the wrong order."], "caution": "Some of these results are doubtful; see the notes after them.", "values": {"neel_temperature_K": null, "mean_field_temperature_K": null, "curie_weiss_temperature_K": 130, "model_keeps_the_order": false, "magnon_bandwidth_meV": null, "mean_spins_with_what_they_induce_μB": {"Co": 1.32}, "chief_couplings": [{"pair": "Co–Co", "distance_Å": 2.58, "neighbours": 2, "spins": "opposed", "J_meV": 3.7}, {"pair": "Co–Co", "distance_Å": 3.42, "neighbours": 2, "spins": "parallel", "J_meV": -21.9}, {"pair": "Co–Co", "distance_Å": 3.42, "neighbours": 4, "spins": "opposed", "J_meV": -12.1}, {"pair": "Co–Co", "distance_Å": 4.29, "neighbours": 8, "spins": "parallel", "J_meV": 8.8}, {"pair": "Co–Co", "distance_Å": 4.29, "neighbours": 4, "spins": "opposed", "J_meV": 5.9}, {"pair": "Co–Co", "distance_Å": 5.17, "neighbours": 2, "spins": "parallel", "J_meV": 13.7}, {"pair": "Co–Co", "distance_Å": 6.2, "neighbours": 4, "spins": "opposed", "J_meV": -3.5}, {"pair": "Co–Co", "distance_Å": 6.2, "neighbours": 8, "spins": "half opposed", "J_meV": -2.1}, {"pair": "Co–Co", "distance_Å": 6.84, "neighbours": 4, "spins": "parallel", "J_meV": 3.0}, {"pair": "Co–Co", "distance_Å": 6.84, "neighbours": 2, "spins": "parallel", "J_meV": 1.2}]}, "measured": ["Measured: Curie-Weiss temperature -645 K.", "Measured: Curie-Weiss temperature -632 K."], "structure": {"cell": {"a": 3.419, "c": 5.168}, "sites": [["Co", "2a", 0, 0, 0], ["S", "2c", "1/3", "2/3", 0.25]], "relaxed_in": "r²SCAN", "starting_structure": "a calculated one from the Materials Project"}, "ground_state": {"method": "r²SCAN", "program": "dft", "energy_above_hull_meV_per_atom": 139, "magnetic_order": "antiferromagnetic"}, "notes_on_the_results": {"notes": ["In this calculation it is a metal.", "All of one atom's couplings add up to: Co +80.1 meV. In such a sum each counts as positive where it favours this order. The model fades them out between 12 and 24 Å, and each sum is of the faded ones, though the chief couplings are given whole. Pairs that the crystal's symmetry relates have different couplings in this order, which no Heisenberg model on a rigid lattice would give. The couplings are therefore averaged, and then add up to: Co +87.8 meV. In the model, parallel spins lie 27 meV per spin above this order, with the structure held.", "Cooled in UppASD, the model ends in another collinear order, 23 meV per spin below this order. That gain is 34.4% of the cooled state's energy. In that state the Co–Co pairs at 3.42 Å that are parallel in this order have a mean cosine of −1.00, and the Co–Co pairs at 4.29 Å that are parallel in this order have a mean cosine of −0.01. That is for the averaged couplings. With those that were calculated, a small turn lowers this order's energy markedly, so a canted state or another order may lie lower.", "In a classical Monte Carlo (UppASD) the cooled state orders at 414 K, against 518 K in mean field. Since that state isn't the collinear order that was calculated, neither of its temperatures is given as a value. Couplings from small turns may not hold so far from the calculated order, so they suggest only that turning some spins would lower it.", "The response is on a k-mesh of 1,000 points, with a smearing of 0.1 eV.", "A metal's distant couplings converge slowly. In our test on 142 metals of up to 16 atoms, by the force theorem, a k-mesh 1.5 times as fine, with the couplings faded out by 36 Å, changed the mean-field temperature by a median 1%. It changed those stiffnesses and magnon speeds that we would give as values by a median 3%, and one in ten by over 14%, and it reversed the order's stability against small turns in 9 of the metals.", "The remaining notes are on the crystal's structure and ground state.", "The crystal lies 139 meV per atom above another structure of this formula, one from our own calculations in space group F-43m.", "In its magnetic order, a distortion strains the crystal by up to 0.2% and shifts atoms by up to 0.02 Å, which is averaged out in the structure that is given."]}, "run_times": {"this_property": ["r²SCAN single point (8 atoms, 144 k-points, spin-polarised, light settings): 9 s on 4 vCPUs (AMD EPYC).", "r²SCAN single point with exchange couplings (8 atoms, 1,000 k-points, spin-polarised): 9.0 min on 8 vCPUs (Intel Xeon).", "UppASD, classical Heisenberg Monte Carlo temperature scan with the model's ground state (4 spins and 4,432 couplings per cell, supercells of some thousands of spins): 11 min on 4 vCPUs (AMD EPYC).", "Together these used 2.0 vCPU-hours."]}}